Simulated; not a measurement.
{"compound": "Cu(C7H10)(tfac)", "formula": "C12H14CuF3O2", "g_per_mol": 310.8, "ligands_with_charges_guessed_from_their_bond_lengths": {"C7H10": "C=C(C)C#CCC, bound by 2 C", "tfac": "CC(=O)C=C([O-])C(F)(F)F, bound by 2 O"}, "crystal": "The start is a measured structure (at 238 K, Chen et al., 2001, doi:10.1021/cm0012318; COD 4000087). As it's used here, it's in P-1 and is made of molecules, with 2 C12H14CuF3O2 in a primitive cell.", "method": "Plane-wave PAW DFT in VASP 6.6.1, at 520 eV, without spin–orbit coupling. rev-vdW-DF2 relaxed the crystal, with its cell and in its starting symmetry unless a mode at Γ proved clearly unstable, and the free molecule. r²SCAN-D4, r²SCAN+rVV10 and, in all but the dearest crystals, PBE0-D4 are single points on those structures. The compound is taken to stay this crystal and to evaporate whole: melting, other crystal forms, the loss of a ligand and decomposition weren't calculated, so a value doesn't show that it can be sublimed. Each molecule is in a cube that keeps it over 9 Å from its images, with a dipole correction. The crystal's k-mesh is 3×2×2 for its energies, in a primitive cell of 6.7×10.6×10.7 Å. PBE0's exact exchange is cut off at 7 Å in both phases. No larger or smaller molecule was tried in the vapour. Every method shares rev-vdW-DF2's harmonic vibrations. The crystal has no thermal expansion or disorder, which overstates the entropy of sublimation and the pressure. The gas is ideal, with one conformer and any mirror image. Above its melting point the real pressure is the liquid's, which is lower. The vibrations come from finite differences, of 0.007 Å in the gas and 0.015 Å in the crystal, in a cell of 128 atoms at one k-point, with Phonopy and no dipole–dipole correction. Imaginary modes count as real, and none as under 8 cm⁻¹. By our own approximation, each group that can turn has a weak further spring, so that its entropy tends to a free rotor's and doesn't grow without limit.", "known_errors": ["In a check against measurements, rev-vdW-DF2 met our marks for enthalpies and temperatures, but missed our mark for changes between like compounds. They're mostly halides, carbonyls, cyclopentadienyls and β-diketonates, with no amide or alkoxide. Some vibrations, single points and gases' shapes were redone after its first scores.", "On 69 measured crystals the enthalpy's mean error was 13% in rev-vdW-DF2, 13% in r²SCAN-D4, 19% in r²SCAN+rVV10 and 11% in PBE0-D4, with biases of +8%, +3%, +17% and +3%. Part of that is the measurements', as two of one compound differ by 13% on average, in the 39 that have several. In rev-vdW-DF2 the change between 92 like pairs was off by 14 kJ/mol (81% of its mean size), with the right sign in 40 of the 53 changes of 10 kJ/mol or more.", "On 29, the kelvins at which a measured pressure is reached were off by 8%, 12%, 8% and 12%, in that order of methods, and the pressures by a mean 1.0, 1.6, 1.0 and 1.7 powers of ten. For the 16 metal-organics, hypothetical packings included, log10 of the calculated pressure over the measured one averaged +1.2, +1.9, +0.1 and +2.4, and 9 M(acac)3's entropies of sublimation were 12 to 20% too high, which r²SCAN+rVV10's high enthalpies offset.", "Hypothetical packings were off by 24% in 25 enthalpies and 15% in 6 temperatures, in rev-vdW-DF2. The worst temperature, ZrBr4's, was off by -44%.", "A second DFT program, our DFT code, repeated 44 early crystals' static energies on the same structures. It differed by a mean 1.5% in r²SCAN+rVV10, but was always lower in rev-vdW-DF2: by 4 to 7% for compounds with carbon, and by up to 18% for halides.", "In small crystals, 680 eV (six tested) or finer grids (five) moved the static energies by 0.6% at most. Another 3 Å on the least vacuum and the mesh's least repeat (eleven) moved them by up to 0.3%, or 2% in SbI3. A larger cell for the vibrations moved six crystals' entropies by up to 1.6%, and their lowest optical modes by up to 7%, but in 39 whose first cell had forces of over 0.04 eV/Å it moved the entropy by up to 6%, and in 17 of those a low mode by 10 to 58%. ", "For a random 30 early molecules of over 35 atoms, a longer search of the gas's shapes, from another seed, gained at most 0.6 kJ/mol (0.3% of the static energy). "], "spin": {"net_unpaired_electrons": "0", "about": "No other spin of the crystal's own molecule was calculated."}, "sublimation": [{"change": "Cu(C7H10)(tfac), crystal → Cu(C7H10)(tfac), gas", "static_energy_kJ_per_mol": {"rev-vdW-DF2": 117.9, "r²SCAN-D4": 117.0, "r²SCAN+rVV10": 131.7, "PBE0-D4": 109.3, "range": "22.4 kJ/mol, 19% of their mean size"}, "enthalpy_at_298_K_kJ_per_mol": {"rev-vdW-DF2": 113.5, "r²SCAN-D4": 112.5, "r²SCAN+rVV10": 127.2, "PBE0-D4": 104.9, "range": "22.3 kJ/mol, 19% of their mean size"}, "entropy_at_298_K_and_1_bar_J_per_mol_K": 249, "zero_point_change_kJ_per_mol": -3.4}], "vapour_pressure_over_the_crystal": {"°C": [25, 50, 100, 150], "log10_Pa": {"r²SCAN-D4": [-1.7, -0.2, 2.2, 4.1], "r²SCAN+rVV10": [-4.3, -2.6, 0.2, 2.3], "PBE0-D4": [-0.4, 1.0, 3.3, 5.0]}, "K_at_which_it_is_133_Pa_(1_Torr)": {"rev-vdW-DF2": 374, "r²SCAN-D4": 371, "r²SCAN+rVV10": 420, "PBE0-D4": 345, "range": "75 K, 20% of their mean size"}}, "parts_of_the_first_static_energy_kJ_per_mol": {"parting_the_rigid_molecules_in_rev-vdW-DF2": 120.2, "their_relaxing_in_the_gas_in_rev-vdW-DF2": -2.3, "the_D4_term_of_r²SCAN-D4": 65.3, "the_D4_term_of_PBE0-D4": 113.7}, "in_rev-vdW-DF2": {"mean_bonds_Å": {"measured": {"Cu–O": 1.939, "Cu–C": 1.939}, "relaxed_crystal": {"Cu–O": 1.939, "Cu–C": 1.941}, "gas": {"Cu–O": 1.933, "Cu–C": 1.936}}, "crystal": {"density_g_per_cm3": 1.621, "short_contacts_between_molecules_Å": {"F···H": 2.37, "C···H": 2.8, "F···C": 3.11, "Cu···C": 3.38}, "lowest_optical_modes_at_Γ_cm-1": "13 19 43 46 47 50 51 51 59 61 65 66", "space_group": "P-1", "hall_symbol": "-P 1", "cell_Å_and_degrees": [6.732, 10.574, 10.692, 64.321, 71.657, 71.605], "fractional_sites": "Cu 0.7357 0.6698 0.8559; F 0.1192 0.2179 0.8659; F 0.7933 0.2150 0.8699; F 0.9164 0.1071 0.0663; O 0.6628 0.6136 0.0600; O 0.8333 0.4771 0.8535; C 0.9033 0.6852 0.5076; C 0.7652 0.3614 0.1090; C 0.6843 0.4838 0.1480; C 0.8303 0.8109 0.5274; C 0.8310 0.3675 0.9699; C 0.7569 0.8171 0.6669; C 0.6817 0.8768 0.7571; C 0.6183 0.4621 0.3029; C 0.8199 0.9544 0.4057; C 0.9148 0.2261 0.9441; C 0.5807 0.1421 0.6968; C 0.5955 0.9918 0.8143; H 0.9580 0.6835 0.4006; H 0.9091 0.5830 0.5977; H 0.7762 0.2561 0.1941; H 0.7129 0.5152 0.3254; H 0.6407 0.3482 0.3724; H 0.4485 0.5145 0.3261; H 0.8783 0.9396 0.3038; H 0.9178 0.0184 0.4097; H 0.6544 0.0182 0.4097; H 0.5157 0.2238 0.7450; H 0.7393 0.1583 0.6298; H 0.4746 0.1586 0.6286; H 0.6971 0.9783 0.8844; H 0.4362 0.9787 0.8832"}, "gas": {"Cu(C7H10)(tfac)": {"search": "The learned potential OrbMol-v2 relaxed 40 shaken starts, with any groups turned, and no other isomer tried. DFT relaxed the shape that it has in the crystal's start, and the potential's lowest. The second ended lower, by 1.1 kJ/mol.", "ligand_atoms_at_bonding_distance": "Cu has 2 C and 2 O", "dipole_D": 3.4, "symmetry_within_0.3_Å": {"symmetry_number": 1, "is_chiral": true}, "lowest_modes_cm-1": "22 25 39 43 49 50 52 97 100 122 137 142", "structure_Å": "Cu 0.439 0.445 -0.602; F -1.918 -2.805 2.773; F -3.142 -1.894 1.195; F -2.402 -0.664 2.860; O 1.745 -0.911 -0.170; O -0.989 -0.265 0.494; C 3.364 1.222 -2.318; C 0.310 -2.124 1.310; C 1.528 -1.887 0.629; C 2.313 2.046 -2.483; C -0.821 -1.317 1.198; C 1.055 1.816 -1.822; C -0.149 2.049 -1.512; C 2.684 -2.831 0.840; C 2.356 3.273 -3.364; C -2.073 -1.682 2.014; C -1.834 3.120 0.011; C -1.468 2.697 -1.420; H 3.299 0.345 -1.674; H 4.308 1.419 -2.830; H 0.253 -2.988 1.968; H 2.427 -3.672 1.494; H 3.527 -2.275 1.278; H 3.023 -3.213 -0.135; H 3.341 3.382 -3.836; H 2.142 4.181 -2.777; H 1.590 3.211 -4.154; H -2.816 3.613 0.020; H -1.876 2.243 0.672; H -1.089 3.823 0.412; H -2.236 2.003 -1.802; H -1.469 3.574 -2.093"}}}, "run_times": ["r²SCAN single point on a molecule, to choose its spin, in VASP (32 atoms): 86 s on 16 vCPUs (AMD EPYC).", "rev-vdW-DF2 relaxation of a crystal and its cell in VASP (64 atoms): 878 s on 16 vCPUs (Intel Xeon).", "rev-vdW-DF2 force constants of a crystal by finite differences in VASP, 2 runs (128 atoms): 5,742 to 6,999 s each on 16 vCPUs (AMD EPYC).", "phonons and free energies from the force constants, in Phonopy (64 atoms): 4 s on 4 vCPUs (Intel Xeon).", "single points on a crystal, up to r²SCAN+rVV10, in VASP (64 atoms): 404 s on 16 vCPUs (AMD EPYC).", "single points on a crystal, up to PBE0, in VASP (64 atoms): 3,636 s on 32 vCPUs (AMD EPYC).", "rev-vdW-DF2 single point on a molecule in its crystal's shape, in VASP (32 atoms): 161 s on 16 vCPUs (AMD EPYC).", "a search of a molecule's shapes, with the learned potential OrbMol-v2 (32 atoms): 140 s on 8 vCPUs (AMD EPYC).", "rev-vdW-DF2 relaxation of a molecule in VASP, 2 runs (32 atoms): 1,292 to 1,358 s each on 16 vCPUs (AMD EPYC).", "rev-vdW-DF2 force constants of a molecule by finite differences in VASP, 4 runs (32 atoms): 2,731 to 4,047 s each on 16 vCPUs (AMD EPYC, Intel Xeon).", "single points on a molecule, up to r²SCAN+rVV10, in VASP (32 atoms): 534 s on 16 vCPUs (AMD EPYC).", "single points on a molecule, up to PBE0, in VASP (32 atoms): 563 s on 16 vCPUs (AMD EPYC)."]}